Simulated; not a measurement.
{"formula": "La4SiAsSe2", "space_group": "P2/m", "property": "Bader charges", "method": {"name": "r²SCAN+rVV10, with Bader's analysis of the density", "program": "our DFT code", "known_error": "In our tests on over 100 crystals, our DFT code's and VASP's mean charges of an element differed by 0.01 e in the median, and by about 0.3 e at most, in perchlorates, where our DFT code's match a calculation with all the electrons."}, "notes": ["A Bader charge is not an oxidation state: in a salt it's usually smaller, and in an alloy it also counts how the atoms share the space.", "Our own script averages the atoms' charges, and gives any maximum of the density on a bond between two like atoms of a non-metal or metalloid to those atoms.", "Electrons between the atoms, as in an electride, count as an atom's unless the density has a maximum there."], "values": {"mean_charges_e": {"La": 1.61, "Si": -1.88, "As": -1.75, "Se": -1.4}, "mean_basin_volumes_Å3": {"La": 23.5, "Si": 35.8, "As": 35.1, "Se": 34.5}}, "structure": {"cell": {"a": 7.544, "b": 4.353, "c": 7.548, "beta": 109.47}, "sites": [["La", "2m", 0.2506, 0, 0.7607], ["La", "2n", 0.2448, 0.5, 0.2402], ["Si", "1a", 0, 0, 0], ["As", "1e", 0.5, 0.5, 0], ["Se", "1f", 0, 0.5, 0.5], ["Se", "1g", 0.5, 0, 0.5]], "relaxed_in": "r²SCAN+rVV10", "starting_structure": "a calculated one from the Alexandria database"}, "ground_state": {"method": "r²SCAN+rVV10", "program": "our DFT code", "energy_above_hull_meV_per_atom": 8, "magnetic_order": "none"}, "run_times": {"this_property": ["Our DFT code, r²SCAN+rVV10 single point with Bader charges (8 atoms, 384 k-points): 18 s on 16 vCPUs (AMD EPYC)."]}}